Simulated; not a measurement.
{"formula": "LaYNi2", "space_group": "Amm2", "property": "optical response and colour of a metal", "method": {"name": "r²SCAN", "program": "dft", "known_error": "In our tests on 21 metals, its reflectance near 633 nm missed the measured one by 4 percentage points in the median, but by 19 to 28 in copper, TiN and AuAl₂, and in an earlier test by 38 in VN."}, "notes": ["The spectrum is that of independent particles, without local fields or spin–orbit coupling. The free electrons' damping isn't calculated, but taken as 0.1 eV. The transitions between bands are smeared by 0.1 eV, and their lifetimes, which would smooth peaks and dips, are left out.", "A reflectance is a flat surface's at normal incidence, and the colour is that of its mirror reflection in daylight. They and ε are means over polarisations. The film is free-standing and has that mean ε, and the sunlight is AM1.5G. The sphere is far smaller than the wavelength, and a value for a range is a mean over photon energy.", "r²SCAN misplaces the f levels of La, so the transitions from or to them are unreliable.", "The lowest plasmon is taken as the first energy at which ε₁ rises through zero with an ε₂ under 2, or under 5 if that zero is sharp. The strongest peak of energy loss can lie far higher. Over 8 eV ε₁ often grazes zero, so the plasmon can be many eV wide, and another zero could have counted. Its energy hasn't been tested against measurement."], "structure": {"cell": {"a": 4.357, "b": 3.765, "c": 10.365}, "sites": [["La", "2a", 0, 0, 0], ["Y", "2b", 0.5, 0, 0.2734], ["Ni", "2a", 0, 0, 0.7124], ["Ni", "2b", 0.5, 0, 0.569]], "relaxed_in": "r²SCAN", "starting_structure": "a calculated one from the Alexandria database"}, "values": {"unscreened_plasma_energy_of_free_electrons_eV": 4.02, "least_unscreened_plasma_energy_over_polarisations_eV": 3.18, "polarisation_of_plasmon_and_onset": "along a", "lowest_plasmon_eV": 12.12, "interband_onset_eV": null, "reflectance_percent": {"450 nm": 54, "550 nm": 55, "633 nm": 54, "650 nm": 54}, "permittivity_at_633_nm": {"ε1": 0.88, "ε2": 20}, "interband_ε2": {"0.5 eV": 65, "0.75 eV": 38, "1 eV": 27, "1.25 eV": 26, "1.5 eV": 20, "2 eV": 20, "3 eV": 13, "5 eV": 6.8}, "colour_CIELAB": {"L*": 79, "a*": -1, "b*": 1, "C*": 1}, "sunlight_absorbed_by_an_opaque_piece_percent": 41, "daylight_through_a_10_nm_film_percent": 23, "width_of_hyperbolic_range_eV": 0.0, "absorption_of_a_small_sphere_in_water_um2_per_um3": {"400 to 700 nm": 16, "700 to 1350 nm": 5.9}, "mean_interband_ε2_from_800_to_2500_nm": 32}, "ground_state": {"method": "r²SCAN", "program": "dft", "energy_above_hull_meV_per_atom": 16, "magnetic_order": "none"}, "notes_on_the_results": {"notes": ["The free electrons' plasma energy is 4.02 eV (4.5 along a, 4.2 along b and 3.2 along c). The plasmon is given for light polarised along a, where the crystal conducts best. With the transitions between bands, the lowest plasmon lies at 12.12 eV, where that polarisation's ε₁ rises through zero and ε₂, with the free electrons' part, is 0.75.", "For light polarised along a, the ε₂ of the transitions between bands is already over 1 at 0.3 eV, the lowest energy that is looked at, so no onset is given. A clear window, in which it stays under 1 just above the plasmon, is looked for only where the plasmon lies under 5 eV.", "At 633 nm, by axis, ε is −2.3 + 17i along a, −1.1 + 19i along b and 6.1 + 24i along c.", "The absorption of a small sphere of it in water has no strong, clear peak between 0.5 and 5 eV, but rises to 80 μm² per μm³ by 5 eV. The sphere's plasmon needs ε₁ near −3.5 and a small ε₂.", "From 0.94 eV to 2.26 eV, ε₁ is negative for one polarisation and positive for another. But to count as hyperbolic it has to be larger in size than ε₂ in both, and no such range is 0.05 eV wide. Within that stretch it comes nearest at 1.54 eV, where ε is −5.2 + 17i along a, −2.4 + 24i along b and 6.1 + 19i along c."]}, "run_times": {"this_property": ["r²SCAN single point with independent-particle optics (4 atoms, 756 k-points, 378-point k-mesh for the optics, 83 bands, k·p interpolation between the k-points): 69 s on 4 vCPUs (AMD EPYC)."]}}